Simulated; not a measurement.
{"formula": "RuS2", "space_group": "Pa-3", "property": "relaxed structure and ground state", "method": {"name": "optB86b-vdW", "program": "VASP 6.6.1", "in_general": "The crystal is relaxed with density functional theory in VASP, a plane-wave PAW code, using optB86b-vdW, a nonlocal van der Waals functional, with spin. DFT starts from a learned potential's guess (PET-MAD or PET-OMat) where that lies near the starting structure, and from the starting structure too where the guess goes far. A few collinear magnetic orders are tried wherever a moment survives, and the relaxation keeps the starting symmetry unless such an order lowers it. All this is at 0 K, for perfectly ordered crystals, without zero-point energy, spin–orbit coupling or a Hubbard U. VASP gives the energies, forces and stresses, and our own optimiser moves the atoms and the cell, with the stress corrected for the finite cutoff."}, "values": {"volume_Å3_per_atom": 14.89, "density_g_per_cm3": 6.14, "formation_energy_eV_per_atom": -0.658, "band_gap_eV": 0.5, "least_direct_gap_eV": 0.77, "magnetic_order": "none"}, "structure": {"cell": {"a": 5.632}, "sites": [["Ru", "4a", 0, 0, 0], ["S", "8c", 0.386, 0.386, 0.386]], "relaxed_in": "optB86b-vdW", "starting_structure": "a measured one from the Crystallography Open Database", "before_relaxation": {"space_group": "Pa-3", "cell": {"a": 5.611}, "sites": [["Ru", "4a", 0, 0, 0], ["S", "8c", 0.3883, 0.3883, 0.3883]]}}, "measured": ["Measured at an unlisted temperature: a = 5.611 Å (Lutz et al., Acta Crystallographica C, 1990; COD 9016356). The relaxed volume is 1.1% larger. In the measured cell, the relaxed fractional coordinates put every atom within 0.03 Å of its measured place."], "notes_on_the_results": {"notes": ["Relaxed RuS₂: space group Pa-3, 12 atoms in the primitive cell, 14.89 Å³ per atom, 6.14 g/cm³", "Neighbours: Ru has 6 S at 2.36 Å [RuS₆ octahedron, angles 86 to 94°]. S has 1 S at 2.22 Å and 3 Ru at 2.36 Å. The shortest Ru–Ru distance is 3.98 Å.", "Formation energy: −0.658 eV per atom, from hcp Ru (space group P6_3/mmc) and orthorhombic S₈ (space group Fddd).", "Magnetism: no moments survive from a start with parallel spins.", "Band gap (optB86b-vdW): 0.50 eV, indirect, from a point near k = (0.45, 0, 0) to Γ. The least direct gap is 0.77 eV, at Γ. Here k is in the reciprocal axes of the conventional cell."]}, "run_times": {"this_calculation": ["VASP, optB86b-vdW single point, 3 runs (12 atoms): from 39 s (128 k-points) to 44 s (32 k-points, spin-polarised, light settings) on 16 vCPUs, summing to 2.1 min.", "The learned potential PET-OMat, finite-difference Hessian to precondition DFT's relaxation (12 atoms): 10 s on 4 vCPUs (AMD EPYC).", "VASP, optB86b-vdW relaxation (12 atoms, 54 k-points, 4 steps): 77 s on 16 vCPUs (AMD EPYC).", "VASP, optB86b-vdW single point with band energies (12 atoms, 108 k-points, bands at 79 k-points): 87 s on 16 vCPUs (Intel Xeon).", "Together these used 78 vCPU-minutes."]}}